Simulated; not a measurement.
{"formula": "Y5Ga2Bi", "space_group": "I4/mcm", "property": "relaxed structure and formation energy", "method": {"name": "r²SCAN", "program": "our DFT code", "known_error": "On alloys and other crystals with few anions or none in our tests, it missed measured formation enthalpies by 0.05 eV per atom and volumes by 1.5% on average. Its competing phases and elements may have used any of our builds. Put on one zero, their energies agreed within 0.13 meV per atom in nine of ten, but about one magnetic run in fifty ended in another state."}, "notes": ["The values with spin–orbit coupling rest on a further run, with no atom moved. All the others leave it out. In our tests on six compounds, our DFT code and VASP differed by 0.01 eV per atom on average in the coupling's effect on the formation energy.", "The hull is built from a list of measured and predicted phases of these elements, in the same method. Most of those were relaxed by a learned potential and then loosely by DFT, which in a few left the potential's cell as it was.", "In our tests the cohesive energies of 22 transition metals missed by 0.4 eV per atom on average, and a compound carries its elements' errors in proportion.", "Without spin–orbit coupling, which lowers free atoms of Tl, Pb, Bi and Po, the cohesive energy is too high.", "The states at the Fermi level are averaged over about 0.1 eV.", "A label such as Y1 counts that element's sites, in the structure's order.", "The formation energy is relative to hcp Y (ferromagnetic in r²SCAN, unlike the real metal; the moments lower that metal by about 40 meV per Y atom), α-Ga and rhombohedral Bi.", "Our list of phases has no other structure of this formula, so none was compared."], "structure": {"cell": {"a": 8.109, "c": 13.198}, "sites": [["Y", "4c", 0, 0, 0], ["Y", "16l", 0.1531, 0.6531, 0.14], ["Ga", "8h", 0.3509, 0.8509, 0], ["Bi", "4a", 0, 0, 0.25]], "relaxed_in": "r²SCAN", "before_relaxation": {"source": "a calculated one from the Alexandria database", "space_group": "I4/mcm", "cell": {"a": 8.165, "c": 13.095}, "sites": [["Y", "4c", 0, 0, 0], ["Y", "16l", 0.153, 0.653, 0.1409], ["Ga", "8h", 0.3515, 0.8515, 0], ["Bi", "4a", 0, 0, 0.25]]}}, "values": {"formation_energy_eV_per_atom": -0.71, "energy_above_hull_meV_per_atom": 5, "cohesive_energy_eV_per_atom": 4.28, "band_gap_eV": 0.0, "states_at_fermi_level_per_eV_per_atom": 0.71, "unenhanced_sommerfeld_coefficient_mJ_per_K2_per_mol_of_atoms": 1.68, "density_g_per_cm3": 6.07, "volume_Å3_per_atom": 27.12, "magnetic_order": "none", "formation_energy_with_spin_orbit_eV_per_atom": -0.698, "band_gap_with_spin_orbit_eV": 0.0, "states_at_fermi_level_with_spin_orbit_per_eV_per_atom": 0.71, "dimensions_of_bonding": 3, "is_polar": false, "nearest_neighbours_Å": {"Y–Ga": 2.93, "Y–Bi": 3.3}, "neighbours": {"Y1": "4 Ga at 3.09 Å, 2 Bi at 3.30 Å and 8 Y at 3.59 Å", "Y2": "3 Ga (1 at 2.93 and 2 at 3.07 Å), 2 Bi at 3.40 Å and 5 Y at 3.51 to 3.70 Å", "Ga": "8 Y (2 at 2.93, 4 at 3.07 and 2 at 3.09 Å)", "Bi": "10 Y (2 at 3.30 and 8 at 3.40 Å)"}, "shortest_distances_of_other_pairs_Å": {"Ga–Ga": 3.42}, "lowest_mixture_of_other_formulas": [{"formula": "Y5GaBi2", "space_group": "Pnma", "share_of_atoms": 0.5, "formation_energy_eV_per_atom": -0.817, "structure_is_by_analogy": true}, {"formula": "Y3Ga2", "space_group": "I4/mcm", "share_of_atoms": 0.469, "formation_energy_eV_per_atom": -0.653, "structure_is_from": "the Materials Project"}, {"formula": "Y", "share_of_atoms": 0.031}], "energy_above_that_mixture_meV_per_atom": 5}, "notes_on_the_results": {"notes": ["DFT reaches this structure both by itself and after a learned potential has taken the relaxation's first steps. No distortion of lower symmetry was looked for, except any that an order of spins or orbitals brings, so the crystal may be unstable against one.", "No lower state came from starting with parallel or opposed spins."]}, "run_times": {"relaxation_and_ground_state": ["The learned potential PET-MAD, first guess at the structure, which DFT may not use (16 atoms): 10 s on 4 vCPUs (Intel Xeon).", "Our DFT code, r²SCAN single point, 17 runs (16 atoms): from 12 s (75 k-points, light settings) to 40 s (3×3×3 k-mesh, spin-polarised) on 4 vCPUs (AMD EPYC), summing to 6.8 min.", "Our DFT code, r²SCAN single point, 22 runs (spin-polarised): from 14 s (16 atoms, 128 k-points, light settings) to 96 s (32 atoms, 64 k-points, light settings) on 16 vCPUs (AMD EPYC), summing to 11 min.", "Our DFT code, r²SCAN relaxation, 5 runs: from 14 s (16 atoms, 5×5×5 k-mesh, 6 steps) to 90 s (32 atoms, 75 k-points, spin-polarised, 8 steps) on 16 vCPUs (AMD EPYC), summing to 4.1 min.", "Our DFT code, r²SCAN relaxation (16 atoms, 32 k-points, 3 steps): 14 s on 4 vCPUs (AMD EPYC).", "Our DFT code, r²SCAN single point with band energies (16 atoms, 5×5×5 k-mesh, bands at 59 k-points): 15 s on 16 vCPUs (AMD EPYC).", "Our DFT code, r²SCAN single point with density of states (16 atoms, 75 k-points, 600-point k-mesh for the density of states): 13 s on 16 vCPUs (AMD EPYC).", "Our DFT code, r²SCAN+SOC single point with density of states (16 atoms, 75 k-points, 600-point k-mesh for the density of states): 40 s on 16 vCPUs (AMD EPYC).", "Together these used 4.9 vCPU-hours."]}}